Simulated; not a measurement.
{"formula": "K3In3RhO8", "space_group": "R-3m", "property": "magnetic ground state among collinear orders", "method": {"name": "r²SCAN", "program": "dft", "known_error": "On insulators without a U in our tests, it told rightly whether a magnet has a net moment or is an antiferromagnet in 124 of 135, missed measured ordered moments by 0.4 μB on average, and gave an order to 9 of 22 that really have none. Its competing phases and elements may have used any of our builds. Put on one zero, their energies agreed within 0.13 meV per atom in nine of ten, but about one magnetic run in fifty ended in another state."}, "notes": ["The moments are spins alone, and a site's is that within a sphere whose radius is about 0.4 of its atom's shortest bond. That holds only a third to three quarters of a 4d or 5d ion's spin.", "A label such as O1 counts that element's sites, in the structure's order."], "caution": "Some of these results are doubtful; see the notes after them.", "values": {"magnetic_order": "ferromagnetic", "kind_of_order_is_decided_in_this_method": false, "net_moment_μB_per_formula_unit": 1.0, "magnetisation_T": 0.052, "site_moments_μB": {"Rh": 0.58, "O1": 0.03, "O2": 0.03}, "list_of_orders": [{"order": "spins opposed in none of the Rh–Rh pairs at 6.48 Å and all at 7.20 Å", "energy_meV_per_magnetic_atom": -0.1}, {"order": "parallel spins", "energy_meV_per_magnetic_atom": 0}, {"order": "spins opposed in 2/3 of the Rh–Rh pairs at 6.48 Å and 2/3 at 7.20 Å", "energy_meV_per_magnetic_atom": 0.4}, {"order": "spins opposed in 2/3 of the Rh–Rh pairs at 6.48 Å and 1/3 at 7.20 Å", "energy_meV_per_magnetic_atom": 0.5}]}, "structure": {"cell": {"a": 6.484, "c": 18.445}, "sites": [["K", "9d", 0.5, 0, 0.5], ["In", "9e", 0.5, 0, 0], ["Rh", "3a", 0, 0, 0], ["O", "6c", 0, 0, 0.2726], ["O", "18h", 0.1549, 0.8451, 0.0575]], "relaxed_in": "r²SCAN", "starting_structure": "a calculated one from the Alexandria database"}, "ground_state": {"method": "r²SCAN", "program": "dft", "energy_above_hull_meV_per_atom": 18}, "notes_on_the_results": {"notes": ["By their coarse meshes of k-points, the list's energies can be several meV off.", "The lowest orders that were compared lie within 1 meV per magnetic atom of each other, so in this method the crystal would order only below about 10 K, if at all, unless other pairs of spins couple more strongly.", "The magnetic order is undecided, since the lowest states are too close to rank with confidence. One of them has opposed spins and no net moment, and the values are for another.", "No state is clearly lower than this one, of those found from five collinear starts. The list's distances and energies, per Rh, are from rougher runs with fewer k-points, on the structure relaxed from parallel spins. With the full k-points, and relaxed only where that promised a gain, the best other state lies 0.1 meV per Rh lower. That is so slight that parallel spins are shown by convention. The gap depends on the order: in r²SCAN and on the same k-points, another state, with opposed spins and no net moment, has a gap that is 0.10 eV wider. The list leaves out the state without moments, which lies at +240.", "Without a U, the gap in r²SCAN of a compound with moments on an open d shell can be several times too narrow.", "The ground state leaves out spin–orbit coupling, which is strong on Rh, and can change or remove the moments, and with them the order and any gap."]}}